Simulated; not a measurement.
{"formula": "Ru4H3BC12O12", "space_group": "Cm", "property": "band gap", "method": {"name": "HSE06, without phonons or spin–orbit coupling, but for the values that name the coupling", "program": "dft", "known_error": ""}, "notes": ["If this gap lies between the filled and the empty d levels of Ru, excitations within that shell can absorb light far below it.", "HSE06's band edges were sought on its k-mesh, at points where the ground state's bands lie at or near their edges, and where its own levels pointed to a narrower gap. So a place that symmetry doesn't fix is usually taken from those bands, and is only rough.", "Coordinates of k are in the reciprocal axes of the conventional cell."], "structure": {"cell": {"a": 10.231, "b": 15.39, "c": 6.317, "beta": 112.22}, "sites": [["Ru", "2a", 0, 0, 0], ["Ru", "2a", 0.4412, 0, 0.2861], ["Ru", "4b", 0.2176, 0.0949, 0.3391], ["H", "2a", 0.1226, 0, 0.8659], ["H", "2a", 0.2107, 0, 0.5108], ["H", "2a", 0.3248, 0, 0.9979], ["B", "2a", 0.2211, 0, 0.0829], ["C", "2a", 0.5404, 0, 0.6062], ["C", "2a", 0.8981, 0, 0.1952], ["C", "4b", 0.0509, 0.4062, 0.2439], ["C", "4b", 0.0661, 0.1515, 0.3908], ["C", "4b", 0.2288, 0.178, 0.127], ["C", "4b", 0.3626, 0.145, 0.6], ["C", "4b", 0.388, 0.4085, 0.8159], ["O", "2a", 0.6011, 0, 0.8005], ["O", "2a", 0.8378, 0, 0.3154], ["O", "4b", 0.1174, 0.3493, 0.2254], ["O", "4b", 0.2368, 0.2236, -0.0105], ["O", "4b", 0.3157, 0.3554, 0.7069], ["O", "4b", 0.4471, 0.1781, 0.7528], ["O", "4b", 0.4788, 0.309, 0.4174]], "relaxed_in": "r²SCAN+rVV10", "starting_structure": "a measured one from the Crystallography Open Database"}, "values": {"band_gap_eV": 3.56, "gap_type": "indirect, but nearly direct", "valence_top_at": "zone-boundary point k = (0, 1, 0)", "conduction_bottom_at": "near k = (0.25, 0, −0.33)", "least_direct_gap_eV": 3.58, "least_direct_gap_at": "near k = (0.43, 0, −0.44)", "band_gap_with_spin_orbit_eV": 3.53}, "ground_state": {"method": "r²SCAN+rVV10", "program": "dft", "energy_above_hull_meV_per_atom": 326, "band_gap_eV": 2.86, "magnetic_order": "none"}, "notes_on_the_results": {"notes": ["The gap with spin–orbit coupling is HSE06's, less the 0.03 eV that the coupling takes from the gap in r²SCAN on this structure.", "The remaining notes are on the crystal's structure and ground state.", "Its volume ends 6% smaller than in the measured structure from which it began. The calculation leaves out thermal and zero-point expansion."]}, "run_times": {"this_property": ["HSE06 single point with band energies (32 atoms, 24 k-points, bands at 6 k-points): 1.7 min on 16 vCPUs (Intel Xeon).", "r²SCAN single point (32 atoms, 24 k-points): 38 s on 4 vCPUs (Intel Xeon).", "r²SCAN single point (32 atoms, 96 k-points): 29 s on 16 vCPUs (Intel Xeon).", "r²SCAN single point with band energies, 2 runs (32 atoms, 24 k-points): 12 s (bands at 49 k-points) and 31 s (bands at 45 k-points) on 16 vCPUs.", "r²SCAN+SOC single point with band energies (32 atoms, 24 k-points, with a search for the band edges over many further k-points): 3.1 min on 16 vCPUs (Intel Xeon).", "Together these used 99 vCPU-minutes.", "Of these, the runs added for a study of the band edges with spin–orbit coupling (methods run: r²SCAN, r²SCAN+SOC) used 72 vCPU-minutes.", "A calculation may also rest on runs that weren't added for it."]}}